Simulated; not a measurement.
{"formula": "KS6Br", "space_group": "P-1", "property": "relaxed structure and formation energy", "method": {"name": "r²SCAN+rVV10", "program": "dft", "known_error": "On layered crystals in our tests, it missed measured formation enthalpies by 0.08 eV per atom and volumes by 1.9% on average. Its competing phases and elements may have used any of our builds. Put on one zero, their energies agreed within 0.13 meV per atom in nine of ten, but about one magnetic run in fifty ended in another state."}, "notes": ["DFT took every step of the relaxation. No distortion of lower symmetry was looked for, except any that an order of spins or orbitals brings, so the crystal may be unstable against one.", "The hull is built from a list of measured and predicted phases of these elements, in the same method. Most of those were relaxed by a learned potential and then loosely by DFT, which in a few left the potential's cell as it was.", "A label such as S1 counts that element's sites, in the structure's order.", "The formation energy is relative to bcc K, orthorhombic S₈ and solid Br₂.", "Our list of phases has no other structure of this formula, so none was compared.", "The gap in r²SCAN+rVV10 is typically 20 to 30% too narrow, by our tests."], "caution": "Some of these results are doubtful; see the notes after them.", "values": {"formation_energy_eV_per_atom": -0.43, "energy_above_hull_meV_per_atom": 64, "cohesive_energy_eV_per_atom": 3.04, "band_gap_eV": 2.38, "gap_is_direct": false, "least_direct_gap_eV": 2.62, "density_g_per_cm3": 2.27, "volume_Å3_per_atom": 28.51, "magnetic_order": "none", "dimensions_of_bonding": 2, "is_polar": false, "nearest_neighbours_Å": {"S–S": 2.05, "K–Br": 3.11}, "neighbours": {"K": "4 Br (2 at 3.11 and 2 at 3.17 Å) and 6 S (2 at 3.38, 2 at 3.97 and 2 at 4.06 Å) [2 more S at 4.40 Å]", "S1": "2 S at 2.05 and 2.08 Å (105° apart)", "S2": "2 S at 2.08 Å (103° apart) and 2 K at 3.38 and 3.97 Å", "S3": "2 S at 2.05 and 2.08 Å (106° apart)", "Br": "4 K (2 at 3.11 and 2 at 3.17 Å)"}, "lowest_mixture_of_other_formulas": [{"formula": "S", "share_of_atoms": 0.75}, {"formula": "KBr", "space_group": "Fm-3m", "share_of_atoms": 0.25, "formation_energy_eV_per_atom": -1.979, "structure_is_from": "the Materials Project"}], "energy_above_that_mixture_meV_per_atom": 64, "lower_form_from_a_second_start": {"space_group": "P-1", "cell": {"a": 4.408, "b": 4.514, "c": 11.771, "alpha": 88.78, "beta": 112.38, "gamma": 92.15}, "sites": [["K", "1a", 0, 0, 0], ["S", "2i", 0.1652, 0.6376, 0.3981], ["S", "2i", 0.3581, 0.6136, 0.2623], ["S", "2i", 0.2344, 1.0983, 0.6762], ["Br", "1e", 0.5, 0.5, 0]]}}, "structure": {"cell": {"a": 4.404, "b": 4.49, "c": 11.88, "alpha": 96, "beta": 102.27, "gamma": 91.1}, "sites": [["K", "1a", 0, 0, 0], ["S", "2i", -0.0291, 0.7357, 0.3765], ["S", "2i", 0.2263, 0.6806, 0.2476], ["S", "2i", 0.3979, 1.0164, 0.6909], ["Br", "1e", 0.5, 0.5, 0]], "relaxed_in": "r²SCAN+rVV10", "before_relaxation": {"source": "a calculated one from the Alexandria database", "space_group": "P-1", "cell": {"a": 4.426, "b": 4.76, "c": 12.821, "alpha": 91.99, "beta": 98.1, "gamma": 91.34}, "sites": [["K", "1a", 0, 0, 0], ["S", "2i", 0.0354, 0.7986, 0.371], ["S", "2i", 0.3188, 0.7435, 0.2552], ["S", "2i", 0.3207, 0.9709, 0.7002], ["Br", "1e", 0.5, 0.5, 0]]}}, "notes_on_the_results": {"notes": ["The crystal's relaxation moved far from the starting structure.", "The strongest bonds, judged by their lengths, form layers, and the shortest contact between those is S–S at 3.54 Å.", "Started from a learned potential's guess instead, DFT relaxes the crystal into another form, with space group P-1 and 27.05 Å³ per atom, which is 13 meV per atom lower, and which the energy above the hull doesn't count.", "Neighbours in that form: K has 4 Br (2 at 3.09 and 2 at 3.21 Å) and 2 S at 3.37 Å [4 more S at 4.00 to 4.04 Å]. S1 has 2 S at 2.06 and 2.08 Å (105° apart). S2 has 2 S at 2.08 Å (103° apart) and 1 K at 3.37 Å. S3 has 2 S at 2.06 and 2.08 Å (106° apart). Br has 4 K (2 at 3.09 and 2 at 3.21 Å).", "In that form the strongest bonds, judged by their lengths, form layers, and the shortest contact between those is S–S at 3.28 Å.", "The other values and the later notes are of the crystal, and not of that form.", "No moments survive from a start with parallel spins.", "The band gap is indirect, from a point near k = (−0.31, 0.5, 0.17) to a point near k = (0.5, 0.2, −0.44). The least direct gap lies at a point near k = (−0.48, 0.37, 0.39). Here k is in the reciprocal axes of the conventional cell."]}, "run_times": {"relaxation_and_ground_state": ["r²SCAN+rVV10 single point, 2 runs (8 atoms, spin-polarised): 14 s (40 k-points) and 15 s (50 k-points) on 4 vCPUs (Intel Xeon).", "r²SCAN+rVV10 relaxation, 7 runs (8 atoms): from 4 s (32 k-points, 5 steps) to 25 s (210 k-points, 5 steps) on 16 vCPUs, summing to 1.7 min.", "r²SCAN+rVV10 single point with band energies, 2 runs (8 atoms, 50 k-points): 9 s (bands at 171 k-points) and 9 s (bands at 61 k-points) on 16 vCPUs (Intel Xeon).", "Together these used 33 vCPU-minutes."]}}